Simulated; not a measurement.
{"material": "amorphous SiO₂/largely crystalline HfO₂ with an oxide layer of 75% Mo and 25% Pa", "family": "dipole layers between amorphous silica and largely crystalline hafnia", "design": {"dopant": "Pa", "codopant": "Mo", "share": 75}, "added_cations_1e14_per_cm2": {"Mo": 5.44, "Pa": 1.81}, "method": "Learned potentials made this structure. NEP89 quenched the two films, and PET-MAD relaxed them, and then, with every mass set to 25 u, melted the middle of the stack at 5000 K, held it at 3200 K for 4.5 ps, cooled it to 1400 K in 9 ps and then to 100 K, and relaxed it. r²SCAN at 500 eV (PAW, Γ point, dipole correction) then relaxed it for up to 12 steps, towards 0.12 eV/Å. Atoms tagged 0 stayed where the potentials put them, and those tagged 2 moved as one body. The undoped stacks' and crystalline oxides' values were calculated beforehand in the DFT code, with the same PAW files. A threshold shift is the vacuum step of a blank, which is the same stack with a layer of HfO₂, less this stack's.", "check_against_measurements": "This method missed its check: for six elements, differences between mean shifts were 0.32 V off, where 0.25 was allowed and predicting no change gives 0.44. That supports a large change's direction, and not its size. The other quantities are unchecked. No measured shift was compared for Mo. No measured shift was compared for Pa.", "limits": "There is no silicon channel, gate metal or fixed charge, and the layer was put at the interface by hand. The potentials have no explicit long-range electrostatics. PET-MAD's energies favour large dipoles more than r²SCAN's do, so it probably exaggerates differences between layers. The slab's free faces can set its gap. The melt's height is fixed by an assumed volume for each oxide, which the added thickness mostly repeats.", "note": "This is one small glass. Its step scatters from glass to glass by 0.6 to 1.2 V, depending on the layer, so only the mean of many is a prediction. A state's shares are as the DFT code divides it among the atoms, and another division would give other shares.", "zero_of_the_shifts": "The blank only adds HfO₂ to HfO₂, which should shift nothing, yet its vacuum step lies 0.26 ± 0.05 V from that of the stack with no layer, for an unknown cause. So the zero of these shifts is unsure by about that much, and those from the blank were mostly more negative than the measured ones. This layer's mean shift is negative from the blank and positive from the stack with no layer, so the calculation doesn't show which way it moves a threshold.", "threshold_shift_of_all_cells_V": {"mean": -0.238, "standard_error": 0.08, "cells": 124, "mean_from_the_stack_with_no_layer": 0.026}, "r2SCAN": {"vacuum_step_hafnia_less_silica_eV": -0.786, "slab_gap_eV": 1.505, "highest_filled_state_shares": {"O": 0.89, "Si": 0.0, "Hf": 0.06, "Mo": 0.0, "Pa": 0.05}, "lowest_empty_state_shares": {"O": 0.38, "Si": 0.02, "Hf": 0.0, "Mo": 0.6, "Pa": 0.0}, "threshold_shift_V": -0.629, "largest_force_left_eV_per_angstrom": 0.612, "dopants": {"Mo": {"effective_coordination_number": 4.08, "oxygen_bond_angstrom": 1.787, "share_of_its_oxygens_on_Si": 0.12, "share_of_its_oxygens_on_Hf": 0.4}, "Pa": {"effective_coordination_number": 6.42, "oxygen_bond_angstrom": 2.202, "share_of_its_oxygens_on_Si": 0.07, "share_of_its_oxygens_on_Hf": 0.57}}, "Si_O_Si_bridges": 46, "oxygens_on_one_Si": 4, "O_O_bonds": 0}, "structure_from_the_learned_potentials": {"cell_angstrom": [10.5, 10.5, 31.0], "elements": "O O O O O Si Si O Si Si Si O Si Si O O O Si O Si Si O O Si Si Si O O O O O Si O O O O O O O O Si O O O Si O O O O O O O O Si O O O Si Si O Si Si Si O Si O Si O O O O O Hf O O O Hf O Hf O O O O O O O Hf O O O Hf Hf O O O O Hf O O O O O O Hf Hf O Hf O Hf O O Hf O O Hf Hf O O Hf O Hf O Hf O Hf O Hf O O Hf O Hf O O Hf O O O O O O O Hf Hf O O Mo Mo O O Pa O O O O Mo O O O O Mo O O Mo Pa O O Mo O O O O O O O", "tags": "1010110000001111001011010011000100110011101000010101110010110100101101102112222212121122122122212121111111122221112221122112111222121212212112111111111111111111111111111111111", "positions_angstrom": [[10.188, 7.392, 10.731], [6.463, 9.793, 5.466], [8.111, 5.945, 12.749], [7.145, 3.904, 5.847], [5.869, 4.834, 12.764], [9.34, 0.801, 9.236], [5.062, 9.721, 6.304], [4.737, 3.018, 6.39], [2.286, 0.317, 6.384], [1.471, 7.931, 7.653], [6.609, 5.971, 8.74], [3.157, 4.156, 8.12], [2.118, 6.307, 13.431], [0.338, 5.918, 11.028], [1.426, 8.284, 9.209], [3.353, 5.468, 12.79], [5.326, 6.929, 8.365], [5.747, 4.28, 6.582], [2.554, 7.893, 13.4], [3.699, 2.698, 7.58], [0.46, 8.786, 10.386], [4.563, 3.861, 10.886], [3.79, 0.089, 5.748], [4.363, 4.274, 12.463], [8.681, 3.822, 6.415], [6.807, 9.943, 8.734], [9.947, 9.995, 10.001], [4.149, 9.095, 11.647], [4.597, 8.189, 6.195], [6.177, 4.528, 8.133], [0.676, 4.201, 8.759], [3.998, 2.447, 10.284], [8.748, 3.639, 8.035], [8.982, 10.395, 5.527], [3.754, 7.391, 16.566], [6.864, 5.753, 10.318], [1.889, 9.407, 7.096], [8.011, 6.479, 8.019], [9.709, 2.21, 9.961], [7.701, 0.708, 9.235], [2.116, 4.259, 9.394], [4.516, 2.015, 8.799], [3.806, 2.94, 13.249], [9.978, 0.842, 7.743], [9.97, 1.032, 6.128], [5.452, 10.163, 7.844], [8.366, 7.775, 5.704], [2.405, 2.853, 10.205], [2.732, 6.909, 7.401], [1.429, 9.32, 11.558], [0.962, 0.732, 5.52], [10.05, 4.461, 14.527], [4.323, 1.282, 11.352], [2.747, 9.225, 12.484], [9.45, 2.54, 5.768], [2.49, 1.681, 7.258], [5.988, 7.383, 12.077], [7.912, 9.303, 6.045], [5.751, 8.875, 11.542], [6.353, 9.108, 10.053], [9.066, 6.73, 6.759], [6.735, 5.967, 11.921], [4.341, 6.862, 7.055], [4.889, 5.607, 6.15], [3.988, 1.336, 12.962], [9.337, 5.275, 6.077], [9.758, 3.714, 9.337], [6.639, 9.836, 12.544], [0.046, 7.358, 7.089], [1.836, 5.573, 10.333], [9.403, 9.049, 17.45], [7.828, 9.237, 7.679], [9.554, 9.39, 23.994], [9.282, 5.796, 21.892], [6.836, 3.756, 15.739], [0.167, 0.64, 23.714], [6.886, 7.639, 25.085], [5.734, 2.39, 25.524], [4.295, 2.388, 24.004], [2.926, 9.381, 25.466], [9.238, 5.21, 16.746], [0.482, 5.89, 25.53], [8.422, 9.849, 14.634], [5.735, 5.893, 25.524], [3.746, 9.292, 18.616], [9.217, 4.156, 19.873], [6.886, 4.14, 25.09], [2.925, 5.884, 25.478], [3.913, 9.361, 21.69], [0.168, 4.138, 23.717], [9.552, 2.39, 23.996], [2.522, 7.611, 21.347], [2.889, 0.638, 23.519], [5.415, 4.138, 23.708], [2.926, 2.38, 25.483], [9.34, 9.359, 21.847], [9.553, 5.89, 23.993], [4.029, 2.391, 21.878], [0.483, 2.387, 25.534], [0.764, 6.013, 12.583], [6.69, 5.839, 21.596], [6.353, 0.753, 19.779], [6.544, 9.599, 21.802], [5.305, 2.49, 20.186], [5.257, 9.624, 20.082], [6.467, 4.119, 19.857], [10.065, 9.225, 19.61], [5.416, 7.636, 23.698], [4.297, 5.886, 24.003], [2.892, 7.626, 23.518], [8.173, 2.393, 25.462], [5.209, 5.744, 20.12], [3.41, 6.884, 19.626], [1.44, 5.939, 21.731], [1.634, 7.635, 25.103], [1.633, 4.135, 25.11], [8.142, 4.14, 23.505], [9.134, 7.261, 19.698], [2.397, 7.698, 18.112], [8.142, 0.644, 23.505], [6.883, 0.64, 25.087], [5.382, 2.467, 17.96], [2.57, 0.674, 21.509], [8.174, 9.39, 25.454], [2.607, 4.172, 21.39], [0.686, 9.477, 15.341], [10.487, 2.564, 20.108], [2.89, 4.127, 23.526], [0.484, 9.387, 25.531], [4.299, 9.386, 23.996], [1.432, 1.578, 18.843], [1.635, 0.636, 25.105], [1.225, 4.242, 19.86], [0.17, 7.64, 23.709], [7.858, 4.093, 21.394], [5.735, 9.39, 25.517], [8.174, 5.894, 25.457], [1.417, 9.674, 20.967], [8.144, 7.638, 23.502], [3.988, 5.922, 21.86], [9.293, 2.412, 21.812], [5.413, 0.64, 23.702], [10.464, 5.816, 20.264], [7.965, 0.581, 21.237], [3.944, 4.097, 19.924], [3.104, 0.858, 16.725], [7.03, 0.46, 13.997], [2.586, 0.366, 18.239], [9.642, 0.738, 19.865], [6.176, 8.677, 17.357], [7.702, 7.789, 21.292], [9.7, 4.802, 10.586], [7.821, 1.787, 13.369], [8.019, 9.42, 19.813], [6.786, 2.342, 21.613], [0.518, 5.071, 16.154], [9.541, 7.243, 15.112], [1.083, 6.364, 17.38], [1.304, 9.498, 18.08], [8.214, 2.397, 17.841], [9.638, 8.922, 15.706], [1.091, 3.623, 16.767], [5.687, 5.962, 18.019], [6.797, 2.4, 16.913], [8.228, 5.344, 14.808], [3.746, 0.908, 19.807], [5.227, 0.941, 13.921], [5.544, 7.206, 16.779], [2.857, 0.194, 13.233], [1.455, 2.345, 21.526], [1.056, 7.578, 19.796], [6.814, 0.878, 15.871], [1.811, 5.787, 14.924], [6.506, 6.723, 15.318], [5.851, 7.725, 20.017]]}, "structure_after_r2SCAN": {"cell_angstrom": [10.5, 10.5, 31.0], "elements": "O O O O O Si Si O Si Si Si O Si Si O O O Si O Si Si O O Si Si Si O O O O O Si O O O O O O O O Si O O O Si O O O O O O O O Si O O O Si Si O Si Si Si O Si O Si O O O O O Hf O O O Hf O Hf O O O O O O O Hf O O O Hf Hf O O O O Hf O O O O O O Hf Hf O Hf O Hf O O Hf O O Hf Hf O O Hf O Hf O Hf O Hf O Hf O O Hf O Hf O O Hf O O O O O O O Hf Hf O O Mo Mo O O Pa O O O O Mo O O O O Mo O O Mo Pa O O Mo O O O O O O O", "tags": "1010110000001111001011010011000100110011101000010101110010110100101101102112222212121122122122212121111111122221112221122112111222121212212112111111111111111111111111111111111", "positions_angstrom": [[10.262, 7.415, 10.823], [6.463, 9.793, 5.466], [8.182, 5.982, 12.715], [7.145, 3.904, 5.847], [5.934, 4.818, 12.731], [9.346, 0.802, 9.243], [5.062, 9.721, 6.304], [4.737, 3.018, 6.39], [2.286, 0.317, 6.384], [1.471, 7.931, 7.653], [6.609, 5.971, 8.74], [3.157, 4.156, 8.12], [2.228, 6.345, 13.44], [0.396, 5.925, 11.068], [1.416, 8.278, 9.209], [3.442, 5.513, 12.759], [5.326, 6.929, 8.365], [5.747, 4.28, 6.582], [2.607, 7.936, 13.373], [3.699, 2.698, 7.58], [0.498, 8.811, 10.408], [4.591, 3.882, 10.859], [3.79, 0.089, 5.748], [4.422, 4.295, 12.436], [8.681, 3.822, 6.415], [6.807, 9.943, 8.734], [9.964, 10.0, 10.012], [4.192, 9.087, 11.584], [4.597, 8.189, 6.195], [6.177, 4.528, 8.133], [0.676, 4.201, 8.759], [4.018, 2.467, 10.28], [8.748, 3.639, 8.035], [8.982, 10.395, 5.527], [4.301, 7.607, 16.468], [6.905, 5.747, 10.306], [1.889, 9.407, 7.096], [8.011, 6.479, 8.019], [9.713, 2.217, 9.961], [7.705, 0.701, 9.251], [2.118, 4.258, 9.392], [4.516, 2.015, 8.799], [3.868, 2.97, 13.231], [9.978, 0.842, 7.743], [9.97, 1.032, 6.128], [5.452, 10.163, 7.844], [8.366, 7.775, 5.704], [2.422, 2.867, 10.213], [2.732, 6.909, 7.401], [1.495, 9.392, 11.536], [0.962, 0.732, 5.52], [10.303, 4.685, 14.646], [4.391, 1.31, 11.334], [2.82, 9.263, 12.455], [9.45, 2.54, 5.768], [2.49, 1.681, 7.258], [6.008, 7.357, 12.069], [7.912, 9.303, 6.045], [5.783, 8.833, 11.496], [6.378, 9.043, 10.007], [9.066, 6.73, 6.759], [6.784, 5.953, 11.908], [4.341, 6.862, 7.055], [4.889, 5.607, 6.15], [4.114, 1.37, 12.949], [9.337, 5.275, 6.077], [9.76, 3.723, 9.344], [6.69, 9.802, 12.451], [0.046, 7.358, 7.089], [1.863, 5.578, 10.325], [9.83, 9.317, 17.197], [7.828, 9.237, 7.679], [10.252, 9.504, 23.806], [9.995, 5.935, 21.688], [7.278, 4.174, 15.568], [0.865, 0.754, 23.527], [7.584, 7.754, 24.897], [6.432, 2.504, 25.336], [4.993, 2.502, 23.817], [3.624, 9.496, 25.279], [9.561, 5.755, 16.736], [1.18, 6.005, 25.342], [8.582, 9.932, 14.421], [6.433, 6.008, 25.336], [4.173, 9.335, 18.685], [9.956, 4.288, 19.681], [7.584, 4.255, 24.902], [3.623, 5.999, 25.29], [4.484, 9.462, 21.46], [0.866, 4.252, 23.53], [10.25, 2.504, 23.809], [3.396, 7.586, 21.194], [3.587, 0.753, 23.331], [6.113, 4.252, 23.52], [3.624, 2.495, 25.295], [10.04, 9.53, 21.615], [10.251, 6.004, 23.805], [4.72, 2.489, 21.682], [1.181, 2.502, 25.346], [0.868, 5.988, 12.618], [7.42, 5.933, 21.364], [7.009, 0.893, 19.554], [7.173, 9.72, 21.577], [5.994, 2.601, 19.975], [5.944, 9.726, 19.779], [7.195, 4.22, 19.609], [10.705, 9.488, 19.423], [6.114, 7.75, 23.511], [4.995, 6.0, 23.816], [3.59, 7.74, 23.331], [8.871, 2.508, 25.274], [5.931, 5.811, 19.911], [4.074, 6.838, 19.378], [2.174, 6.016, 21.569], [2.332, 7.75, 24.916], [2.331, 4.249, 24.922], [8.84, 4.254, 23.317], [9.906, 7.473, 19.545], [2.927, 7.799, 18.057], [8.84, 0.758, 23.317], [7.581, 0.755, 24.9], [5.978, 2.676, 17.754], [3.314, 0.82, 21.309], [8.872, 9.505, 25.267], [3.294, 4.252, 21.202], [0.89, 10.085, 15.034], [11.196, 2.663, 19.929], [3.588, 4.242, 23.338], [1.182, 9.502, 25.343], [4.997, 9.501, 23.808], [2.027, 1.818, 18.459], [2.333, 0.75, 24.918], [1.934, 4.361, 19.689], [0.868, 7.755, 23.522], [8.584, 4.21, 21.185], [6.433, 9.504, 25.33], [8.872, 6.008, 25.269], [1.947, 10.372, 20.355], [8.842, 7.752, 23.315], [4.733, 6.018, 21.672], [9.984, 2.524, 21.628], [6.111, 0.754, 23.515], [11.221, 5.976, 20.087], [8.588, 0.724, 21.044], [4.651, 4.2, 19.748], [3.838, 0.77, 16.65], [7.226, 0.549, 13.735], [3.097, 0.465, 18.125], [10.105, 0.97, 19.561], [6.539, 9.042, 17.558], [8.393, 7.918, 21.089], [9.744, 4.819, 10.605], [7.986, 1.732, 12.834], [8.622, 9.53, 19.622], [7.46, 2.486, 21.419], [0.795, 5.266, 16.267], [10.09, 7.563, 14.868], [1.517, 6.382, 17.611], [1.825, 9.568, 17.8], [8.789, 2.671, 17.464], [9.993, 9.26, 15.457], [1.102, 3.74, 16.866], [6.374, 6.227, 17.819], [7.323, 2.712, 16.635], [8.63, 5.767, 14.783], [4.4, 1.08, 19.557], [5.412, 1.024, 13.844], [6.069, 7.584, 16.76], [3.017, 0.203, 13.225], [2.159, 2.5, 21.358], [1.834, 7.88, 19.863], [7.265, 1.267, 15.514], [2.084, 5.883, 14.985], [7.046, 7.324, 15.274], [6.471, 7.807, 19.949]]}, "run_times": ["melt and quench of 2 cells with the learned potential PET-MAD, 64 runs (175 atoms): 2,319 to 5,600 s each on 4 vCPUs (AMD EPYC, Intel Xeon).", "r²SCAN relaxation, 127 runs (175 atoms): 278 to 2,631 s each on 16 vCPUs (AMD EPYC, Intel Xeon).", "HSE06 single point, 4 runs (175 atoms): 526 to 1,227 s each on 16 vCPUs (AMD EPYC, Intel Xeon)."]}